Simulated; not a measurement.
{"material": "amorphous SiO₂/largely crystalline HfO₂ with an oxide layer of 75% Po and 25% Ga", "family": "dipole layers between amorphous silica and largely crystalline hafnia", "design": {"dopant": "Po", "codopant": "Ga", "share": 25}, "added_cations_1e14_per_cm2": {"Ga": 1.81, "Po": 5.44}, "method": "Learned potentials made this structure. NEP89 quenched the two films, and PET-MAD relaxed them, and then, with every mass set to 25 u, melted the middle of the stack at 5000 K, held it at 3200 K for 4.5 ps, cooled it to 1400 K in 9 ps and then to 100 K, and relaxed it. r²SCAN at 500 eV (PAW, Γ point, dipole correction) then relaxed it for up to 12 steps, towards 0.12 eV/Å. Atoms tagged 0 stayed where the potentials put them, and those tagged 2 moved as one body. The undoped stacks' and crystalline oxides' values were calculated beforehand in the DFT code, with the same PAW files. A threshold shift is the vacuum step of a blank, which is the same stack with a layer of HfO₂, less this stack's.", "check_against_measurements": "This method missed its check: for six elements, differences between mean shifts were 0.32 V off, where 0.25 was allowed and predicting no change gives 0.44. That supports a large change's direction, and not its size. The other quantities are unchecked. No measured shift was compared for Ga. No measured shift was compared for Po.", "limits": "There is no silicon channel, gate metal or fixed charge, and the layer was put at the interface by hand. The potentials have no explicit long-range electrostatics. PET-MAD's energies favour large dipoles more than r²SCAN's do, so it probably exaggerates differences between layers. The slab's free faces can set its gap. The melt's height is fixed by an assumed volume for each oxide, which the added thickness mostly repeats.", "note": "This is one small glass. Its step scatters from glass to glass by 0.6 to 1.2 V, depending on the layer, so only the mean of many is a prediction. A state's shares are as the DFT code divides it among the atoms, and another division would give other shares.", "zero_of_the_shifts": "The blank only adds HfO₂ to HfO₂, which should shift nothing, yet its vacuum step lies 0.26 ± 0.05 V from that of the stack with no layer, for an unknown cause. So the zero of these shifts is unsure by about that much, and those from the blank were mostly more negative than the measured ones.", "threshold_shift_of_all_cells_V": {"mean": -0.705, "standard_error": 0.066, "cells": 123, "mean_from_the_stack_with_no_layer": -0.446}, "r2SCAN": {"vacuum_step_hafnia_less_silica_eV": 0.759, "slab_gap_eV": 1.927, "highest_filled_state_shares": {"O": 0.95, "Si": 0.0, "Hf": 0.05, "Po": 0.0, "Ga": 0.0}, "lowest_empty_state_shares": {"O": 0.46, "Si": 0.04, "Hf": 0.0, "Po": 0.49, "Ga": 0.0}, "threshold_shift_V": -1.494, "largest_force_left_eV_per_angstrom": 0.211, "dopants": {"Ga": {"effective_coordination_number": 4.14, "oxygen_bond_angstrom": 1.899, "share_of_its_oxygens_on_Si": 0.22, "share_of_its_oxygens_on_Hf": 0.89}, "Po": {"effective_coordination_number": 3.39, "oxygen_bond_angstrom": 2.056, "share_of_its_oxygens_on_Si": 0.45, "share_of_its_oxygens_on_Hf": 0.64}}, "Si_O_Si_bridges": 40, "oxygens_on_one_Si": 17, "O_O_bonds": 0}, "structure_from_the_learned_potentials": {"cell_angstrom": [10.5, 10.5, 30.0], "elements": "O O Si O O O O O O O Si O O O Si Si O O Si Si O O Si Si O O Si O Si Si O Si Si Si Si Si O Si Si O Si O Si O O O O O Si O O O O O O Si O O O O O O O Si O O Si O O O O O O Hf Hf Hf O O O Hf O O O O O Hf O O O Hf Hf Hf O O O Hf O O O O O Hf O O O O O O O Hf O O O O Hf O Hf O O Hf Hf O O O Hf O O O O O Hf O Hf Hf Hf Hf O Hf O O O Hf O Hf Po O O O Po Po Po Po O Ga O Ga O O O O O O Po O O O O", "tags": "10100010110100101111011010000011100011111111101011110000100000100001011122112221211122111112122221211212212122121111121221112222222111121112222111111111111111111111111", "positions_angstrom": [[4.014, 5.153, 14.238], [10.096, 2.97, 6.398], [0.679, 1.59, 16.87], [10.276, 7.886, 8.521], [8.275, 9.634, 7.877], [0.673, 5.413, 7.639], [8.555, 4.99, 10.658], [6.567, 9.819, 5.732], [1.242, 6.312, 10.064], [9.067, 2.361, 10.941], [7.968, 6.648, 6.746], [8.018, 2.642, 13.344], [10.433, 0.871, 7.942], [6.603, 4.826, 8.739], [7.951, 9.609, 11.505], [10.237, 1.318, 6.387], [10.105, 1.427, 15.539], [0.376, 7.976, 18.338], [7.701, 2.223, 11.795], [1.728, 5.099, 10.979], [8.426, 7.992, 5.891], [1.029, 1.249, 12.31], [7.176, 3.325, 19.546], [3.906, 7.888, 8.297], [6.315, 6.135, 11.113], [9.047, 0.356, 5.763], [1.273, 0.52, 8.773], [5.052, 3.951, 6.917], [8.095, 9.594, 6.265], [8.754, 8.41, 8.829], [6.629, 6.196, 13.718], [6.4, 7.128, 12.432], [3.142, 2.617, 10.028], [2.573, 0.771, 6.233], [4.541, 2.48, 7.368], [5.128, 10.182, 6.398], [2.193, 5.65, 12.414], [2.492, 1.763, 12.808], [2.484, 4.829, 13.792], [7.533, 8.345, 12.558], [6.961, 4.843, 10.354], [6.463, 9.264, 10.498], [0.549, 10.263, 11.747], [2.907, 4.194, 10.308], [1.81, 0.398, 16.803], [2.347, 10.496, 7.669], [7.236, 0.662, 11.752], [4.578, 6.407, 8.148], [9.605, 3.783, 10.388], [0.466, 4.091, 11.178], [8.782, 8.85, 10.33], [6.64, 3.366, 11.145], [7.896, 7.128, 8.316], [5.435, 1.147, 7.08], [3.135, 2.264, 6.572], [9.962, 4.317, 7.36], [9.487, 10.102, 12.198], [4.354, 2.448, 8.974], [2.32, 7.533, 8.058], [6.473, 6.124, 6.389], [8.878, 5.3, 6.636], [1.109, 0.936, 5.552], [4.941, 7.92, 12.505], [0.96, 6.769, 8.533], [9.624, 3.639, 8.807], [4.681, 8.892, 7.283], [5.628, 5.337, 7.54], [1.839, 1.938, 9.37], [3.78, 10.468, 5.474], [2.565, 6.801, 16.849], [1.511, 7.048, 20.497], [0.924, 10.166, 10.133], [5.776, 5.693, 22.516], [7.031, 2.191, 24.097], [1.621, 4.959, 17.021], [3.765, 2.072, 20.008], [8.499, 5.695, 22.702], [5.777, 2.191, 22.515], [5.739, 0.442, 24.472], [4.614, 6.582, 17.302], [5.737, 7.448, 24.471], [9.026, 6.716, 15.58], [3.273, 9.227, 15.587], [10.322, 1.654, 18.206], [0.484, 3.943, 24.464], [9.616, 7.443, 22.99], [1.401, 5.151, 14.913], [4.187, 7.494, 20.899], [10.036, 4.128, 20.629], [6.837, 9.309, 17.438], [3.931, 0.705, 16.061], [7.033, 9.19, 24.097], [6.768, 0.568, 18.426], [3.252, 2.194, 22.711], [5.78, 9.188, 22.514], [9.614, 3.943, 22.989], [0.485, 0.442, 24.464], [8.406, 4.018, 15.565], [8.501, 9.192, 22.703], [3.818, 3.96, 20.912], [3.036, 0.753, 13.966], [4.363, 7.446, 23.002], [3.988, 1.731, 17.865], [8.181, 7.441, 24.52], [2.926, 3.943, 24.524], [8.737, 9.362, 19.148], [5.738, 3.945, 24.472], [1.799, 5.045, 19.073], [8.178, 3.943, 24.516], [1.776, 9.192, 24.097], [4.038, 8.393, 18.084], [0.484, 7.443, 24.464], [5.104, 5.892, 19.149], [4.325, 0.3, 20.749], [8.133, 5.618, 17.003], [8.419, 9.475, 16.234], [10.439, 2.179, 20.144], [0.527, 5.687, 22.508], [5.555, 10.2, 16.255], [1.777, 5.691, 24.096], [7.033, 5.693, 24.097], [9.568, 7.401, 20.876], [7.173, 4.508, 20.63], [6.026, 5.022, 16.142], [9.614, 0.444, 22.991], [3.249, 9.196, 22.711], [2.925, 0.444, 24.526], [3.25, 5.695, 22.71], [0.524, 2.191, 22.509], [8.18, 0.442, 24.519], [4.365, 0.444, 23.003], [9.956, 0.328, 20.867], [2.009, 8.73, 17.435], [0.276, 8.926, 20.162], [5.261, 3.306, 17.391], [4.366, 3.946, 23.0], [2.363, 3.24, 13.405], [3.093, 5.814, 20.452], [10.167, 5.245, 17.617], [0.526, 9.188, 22.509], [8.497, 2.192, 22.703], [1.778, 2.193, 24.096], [2.924, 7.443, 24.525], [10.414, 5.885, 19.67], [4.676, 9.53, 11.282], [1.868, 2.112, 19.899], [8.232, 2.191, 19.935], [3.869, 8.444, 9.818], [9.309, 8.495, 14.776], [6.781, 6.519, 20.37], [5.886, 4.273, 14.271], [9.788, 3.153, 14.468], [7.268, 3.884, 17.994], [2.069, 9.46, 14.284], [3.773, 4.608, 17.331], [4.104, 9.099, 19.893], [5.632, 2.807, 19.397], [1.519, 9.218, 12.56], [6.562, 7.248, 17.104], [6.14, 8.839, 19.515], [3.468, 1.84, 11.46], [2.176, 9.478, 19.412], [7.462, 10.486, 20.215], [1.389, 3.004, 16.498], [5.037, 2.486, 15.533], [0.731, 8.807, 15.437], [8.294, 6.249, 18.935]]}, "structure_after_r2SCAN": {"cell_angstrom": [10.5, 10.5, 30.0], "elements": "O O Si O O O O O O O Si O O O Si Si O O Si Si O O Si Si O O Si O Si Si O Si Si Si Si Si O Si Si O Si O Si O O O O O Si O O O O O O Si O O O O O O O Si O O Si O O O O O O Hf Hf Hf O O O Hf O O O O O Hf O O O Hf Hf Hf O O O Hf O O O O O Hf O O O O O O O Hf O O O O Hf O Hf O O Hf Hf O O O Hf O O O O O Hf O Hf Hf Hf Hf O Hf O O O Hf O Hf Po O O O Po Po Po Po O Ga O Ga O O O O O O Po O O O O", "tags": "10100010110100101111011010000011100011111111101011110000100000100001011122112221211122111112122221211212212122121111121221112222222111121112222111111111111111111111111", "positions_angstrom": [[3.963, 5.199, 14.133], [10.096, 2.97, 6.398], [0.351, 1.72, 16.812], [10.276, 7.886, 8.521], [8.275, 9.634, 7.877], [0.673, 5.413, 7.639], [8.531, 5.017, 10.641], [6.567, 9.819, 5.732], [1.195, 6.323, 10.058], [8.975, 2.388, 10.916], [7.968, 6.648, 6.746], [7.968, 2.763, 13.332], [10.433, 0.871, 7.942], [6.603, 4.826, 8.739], [7.869, 9.691, 11.453], [10.237, 1.318, 6.387], [9.81, 1.498, 15.474], [0.073, 8.216, 18.288], [7.636, 2.289, 11.826], [1.684, 5.105, 10.96], [8.426, 7.992, 5.891], [0.95, 1.327, 12.241], [6.906, 3.586, 19.53], [3.906, 7.888, 8.297], [6.3, 6.216, 11.041], [9.047, 0.356, 5.763], [1.273, 0.52, 8.773], [5.052, 3.951, 6.917], [8.095, 9.594, 6.265], [8.754, 8.41, 8.829], [6.582, 6.222, 13.64], [6.351, 7.174, 12.386], [3.122, 2.646, 10.007], [2.573, 0.771, 6.233], [4.541, 2.48, 7.368], [5.128, 10.182, 6.398], [2.141, 5.701, 12.364], [2.394, 1.848, 12.777], [2.419, 4.909, 13.76], [7.432, 8.437, 12.509], [6.932, 4.881, 10.356], [6.4, 9.404, 10.426], [0.476, 10.332, 11.72], [2.865, 4.222, 10.257], [1.567, 0.628, 16.725], [2.347, 10.496, 7.669], [7.147, 0.73, 11.79], [4.578, 6.407, 8.148], [9.562, 3.791, 10.386], [0.431, 4.089, 11.163], [8.712, 8.849, 10.323], [6.578, 3.437, 11.154], [7.896, 7.128, 8.316], [5.435, 1.147, 7.08], [3.135, 2.264, 6.572], [9.962, 4.317, 7.36], [9.402, 10.201, 12.113], [4.354, 2.448, 8.974], [2.32, 7.533, 8.058], [6.473, 6.124, 6.389], [8.878, 5.3, 6.636], [1.109, 0.936, 5.552], [4.886, 7.953, 12.427], [0.96, 6.769, 8.533], [9.624, 3.639, 8.807], [4.681, 8.892, 7.283], [5.628, 5.337, 7.54], [1.835, 1.949, 9.337], [3.78, 10.468, 5.474], [2.277, 7.021, 16.797], [1.226, 7.331, 20.438], [0.908, 10.177, 10.12], [5.489, 5.971, 22.436], [6.744, 2.469, 24.018], [1.388, 5.197, 16.986], [3.477, 2.356, 19.988], [8.212, 5.974, 22.623], [5.49, 2.47, 22.436], [5.452, 0.721, 24.392], [4.354, 6.83, 17.253], [5.45, 7.726, 24.392], [8.772, 6.937, 15.508], [3.072, 9.382, 15.629], [10.046, 1.778, 18.173], [0.197, 4.222, 24.384], [9.328, 7.722, 22.911], [1.336, 5.293, 14.852], [3.929, 7.748, 20.822], [9.758, 4.399, 20.527], [6.675, 9.534, 17.458], [3.771, 0.874, 16.054], [6.746, 9.468, 24.018], [6.462, 0.843, 18.362], [2.964, 2.472, 22.632], [5.492, 9.467, 22.434], [9.326, 4.222, 22.91], [0.198, 0.721, 24.385], [8.222, 4.195, 15.543], [8.214, 9.471, 22.624], [3.532, 4.245, 20.833], [2.93, 0.84, 13.927], [4.076, 7.724, 22.922], [3.741, 1.953, 17.814], [7.893, 7.72, 24.441], [2.638, 4.222, 24.444], [8.426, 9.655, 19.074], [5.45, 4.224, 24.393], [1.536, 5.321, 19.005], [7.891, 4.222, 24.436], [1.489, 9.471, 24.017], [3.713, 8.58, 18.094], [0.196, 7.722, 24.385], [4.846, 6.132, 19.069], [4.044, 0.563, 20.673], [7.9, 5.833, 16.969], [8.249, 9.677, 16.235], [10.168, 2.445, 20.094], [0.24, 5.966, 22.428], [5.382, 10.373, 16.218], [1.49, 5.97, 24.016], [6.745, 5.972, 24.017], [9.267, 7.679, 20.79], [6.913, 4.783, 20.588], [5.846, 5.201, 16.093], [9.327, 0.723, 22.912], [2.962, 9.474, 22.632], [2.638, 0.722, 24.447], [2.962, 5.973, 22.63], [0.237, 2.47, 22.43], [7.893, 0.72, 24.439], [4.078, 0.723, 22.923], [9.668, 0.599, 20.796], [1.717, 8.948, 17.425], [-0.03, 9.215, 20.116], [5.023, 3.516, 17.362], [4.078, 4.224, 22.92], [2.236, 3.316, 13.384], [2.799, 6.098, 20.416], [9.918, 5.491, 17.539], [0.239, 9.467, 22.43], [8.21, 2.471, 22.623], [1.491, 2.471, 24.016], [2.636, 7.722, 24.445], [10.132, 6.173, 19.599], [4.639, 9.56, 11.261], [1.592, 2.448, 19.768], [7.958, 2.437, 19.892], [3.853, 8.504, 9.792], [9.096, 8.72, 14.778], [6.493, 6.769, 20.324], [5.83, 4.352, 14.299], [9.693, 3.311, 14.58], [7.021, 4.119, 17.974], [1.902, 9.578, 14.303], [3.518, 4.807, 17.221], [3.826, 9.363, 19.852], [5.359, 3.067, 19.373], [1.41, 9.3, 12.57], [6.264, 7.506, 17.018], [5.868, 9.084, 19.481], [3.41, 1.904, 11.455], [1.869, 9.761, 19.363], [7.146, 10.786, 20.149], [0.85, 3.233, 16.345], [4.868, 2.643, 15.51], [0.509, 8.977, 15.406], [8.008, 6.516, 18.865]]}, "run_times": ["melt and quench of 2 cells with the learned potential PET-MAD, 64 runs (167 atoms): 2,151 to 11,276 s each on 4 vCPUs (AMD EPYC, Intel Xeon).", "r²SCAN relaxation, 127 runs (167 atoms): 520 to 3,984 s each on 16 vCPUs (AMD EPYC, Intel Xeon).", "HSE06 single point, 4 runs (167 atoms): 663 to 1,108 s each on 16 vCPUs (AMD EPYC, Intel Xeon)."]}